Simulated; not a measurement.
{"formula": "Y3PdZn", "space_group": "Fmmm", "property": "relaxed structure and formation energy", "method": {"name": "r²SCAN", "program": "dft", "known_error": "On alloys and other crystals with few anions or none in our tests, it missed measured formation enthalpies by 0.05 eV per atom and volumes by 1.5% on average. Its competing phases and elements may have used any of our builds. Put on one zero, their energies agreed within 0.13 meV per atom in nine of ten, but about one magnetic run in fifty ended in another state."}, "notes": ["A learned potential took the relaxation's first steps, and DFT finished it. No distortion of lower symmetry was looked for, except any that an order of spins or orbitals brings, so the crystal may be unstable against one.", "The hull is built from a list of measured and predicted phases of these elements, in the same method. Most of those were relaxed by a learned potential and then loosely by DFT, which in a few left the potential's cell as it was.", "In our tests the cohesive energies of 22 transition metals missed by 0.4 eV per atom on average, and a compound carries its elements' errors in proportion.", "The states at the Fermi level are averaged over about 0.1 eV.", "A label such as Y1 counts that element's sites, in the structure's order.", "The formation energy is relative to hcp Y (ferromagnetic in r²SCAN, unlike the real metal; the moments lower that metal by about 40 meV per Y atom), fcc Pd (ferromagnetic in r²SCAN, unlike the real metal; the moments lower that metal by about 10 meV per Pd atom) and hcp Zn.", "Our list of phases has no other structure of this formula, so none was compared."], "caution": "Some of these results are doubtful; see the notes after them.", "values": {"formation_energy_eV_per_atom": -0.454, "energy_above_hull_meV_per_atom": 78, "cohesive_energy_eV_per_atom": 4.04, "band_gap_eV": 0.0, "states_at_fermi_level_per_eV_per_atom": 0.71, "unenhanced_sommerfeld_coefficient_mJ_per_K2_per_mol_of_atoms": 1.67, "density_g_per_cm3": 5.97, "volume_Å3_per_atom": 24.41, "magnetic_order": "ferromagnetic", "kind_of_order_is_decided_in_this_method": false, "net_moment_μB_per_formula_unit": 0.15, "dimensions_of_bonding": 3, "is_polar": false, "nearest_neighbours_Å": {"Zn–Zn": 2.43, "Y–Pd": 2.95}, "neighbours": {"Y1": "4 Pd at 2.95 Å, 6 Y (2 at 3.34, 2 at 3.67 and 2 at 3.77 Å) and 2 Zn at 3.44 Å", "Y2": "2 Pd at 3.02 Å, 4 Zn (2 at 3.08 and 2 at 3.56 Å) and 6 Y at 3.25 to 3.77 Å", "Pd": "8 Y (4 at 2.95 and 4 at 3.02 Å) and 2 Pd at 3.21 Å", "Zn": "1 Zn at 2.43 Å and 10 Y (4 at 3.08, 2 at 3.44 and 4 at 3.56 Å)"}, "lowest_mixture_of_other_formulas": [{"formula": "Y2Zn", "space_group": "Pnma", "share_of_atoms": 0.6, "formation_energy_eV_per_atom": -0.273, "structure_is_from": "OQMD"}, {"formula": "YPd", "space_group": "Cmcm", "share_of_atoms": 0.4, "formation_energy_eV_per_atom": -0.921, "structure_is_from": "the Materials Project"}], "energy_above_that_mixture_meV_per_atom": 78}, "structure": {"cell": {"a": 6.426, "b": 9.254, "c": 16.42}, "sites": [["Y", "8i", 0, 0, 0.1962], ["Y", "16m", 0, 0.1835, 0.401], ["Pd", "8f", 0.25, 0.25, 0.25], ["Zn", "8g", 0.1893, 0, 0]], "relaxed_in": "r²SCAN", "before_relaxation": {"source": "a calculated one from the Alexandria database", "space_group": "Fmmm", "cell": {"a": 6.417, "b": 9.345, "c": 16.515}, "sites": [["Y", "8i", 0, 0, 0.1951], ["Y", "16m", 0, 0.1818, 0.4], ["Pd", "8f", 0.25, 0.25, 0.25], ["Zn", "8g", 0.1929, 0, 0]]}}, "notes_on_the_results": {"notes": ["Its moments are too faint for the states to be ranked, so the kind of order isn't decided.", "DFT often gives a metal weak moments that the real one lacks, so this one's may not be real."]}, "run_times": {"relaxation_and_ground_state": ["The learned potential PET-MAD, first guess at the structure, which DFT may not use (10 atoms): 11 s on 4 vCPUs (AMD EPYC).", "r²SCAN single point, 8 runs (10 atoms): from 7 s (189 k-points, light settings) to 80 s (189 k-points, spin-polarised, light settings) on 4 vCPUs, summing to 5.0 min.", "r²SCAN single point, 4 runs (spin-polarised): from 14 s (10 atoms, 189 k-points, light settings) to 28 s (10 atoms, 351 k-points) on 16 vCPUs (AMD EPYC), summing to 77 s.", "r²SCAN relaxation (10 atoms, 189 k-points, spin-polarised, 6 steps): 21 s on 16 vCPUs (AMD EPYC).", "r²SCAN single point with band energies (10 atoms, 351 k-points, bands at 152 k-points, spin-polarised): 42 s on 16 vCPUs (AMD EPYC).", "Together these used 58 vCPU-minutes."]}}